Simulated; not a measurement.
{"formula": "ZrFe2Si2", "space_group": "I4/mmm", "property": "altermagnetism and spin splitting", "method": {"name": "r²SCAN", "program": "dft", "known_error": "Its classing of a given order agreed with a second analysis for all 137 antiferromagnets in our tests, so it is as sure as the calculated order and structure."}, "notes": ["The remaining notes are on the crystal's structure and ground state.", "r²SCAN can give a metal moments that are too large, or that the real one lacks, and can choose the wrong order."], "caution": "The crystal's structure or ground state is in some doubt; see the notes after the results.", "structure": {"cell": {"a": 3.676, "c": 10.563}, "sites": [["Zr", "2a", 0, 0, 0], ["Fe", "4d", 0, 0.5, 0.25], ["Si", "4e", 0, 0, 0.3912]], "relaxed_in": "r²SCAN", "starting_structure": "a calculated one from the Materials Project"}, "values": {"is_altermagnet": false, "largest_spin_moment_within_a_sphere_μB": 2.56}, "ground_state": {"method": "r²SCAN", "program": "dft", "energy_above_hull_meV_per_atom": 0, "magnetic_order": "antiferromagnetic"}, "notes_on_the_results": {"notes": ["In the calculated order, spins are parallel out to 5.20 Å, and opposed in all of the Fe–Fe pairs at 5.28 Å and in none at 5.81 Å. The real crystal's pattern can be another.", "It isn't an altermagnet, since a translation takes one spin's atoms to the other's, which makes the two spins' bands the same at every k-point. None of the orders that were searched is one.", "The remaining notes are on the crystal's structure and ground state.", "The crystal's relaxation moved far from the starting structure."]}}